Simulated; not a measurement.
{"case": "P in place of Ge or Si at the interface of SiO₂ on Si₀.₇₅Ge₀.₂₅(001)", "method": "The results below are calculated by density functional theory, and not measured. Each follows the name of its functional. The learned potential PET-MAD relaxed 354 starting structures. From its lowest and displacements of the best, r²SCAN in our DFT code (PAW, 500 eV, Gaussian smearing of 0.1 eV) relaxed 31 to 0.02 eV/Å on a shifted 3×3 k-mesh, and gave the listed sites' values on 5×5. The slab has a dipole correction. Its two ends are held, at the distance that PET-MAD's relaxation or else the clean cell gave, unless r²SCAN's stress across it was over 0.3 GPa and so reset that. HSE06, also in our DFT code, ran on the whole cell at r²SCAN's structures. Its value is its difference from r²SCAN on 3×3, added to r²SCAN's. Taking that on 2×2 instead moves the energies and shifts that are given by up to 0.06 eV. For the lower density, only each region's lowest site, and any undistorted rival of a distorted one, were relaxed again by r²SCAN in a wider cell, with spin where they had it and values on 3×3. The meshes leave a change of under about 0.03 eV between the densities unresolved. A site has spin only where a moment is given, but HSE06 also allows it on the others that have no wide gap. Nothing has spin–orbit coupling.", "check_against_measurements": "This method failed its check against measurements: at Si/SiO₂, r²SCAN missed six segregation energies from silicon's interior by 0.46 eV (root mean square), binding all five donors and acceptors 0.4 to 0.5 eV too weakly, and HSE06 did no better. Four energies that involve the oxide's interior put the dopant 2.5 to 4.6 eV too high there, and five potential steps missed measured changes in the band offset, mostly at unknown densities of dopant, by 1.06 eV, against 0.64 eV for guessing no change. No measurement tested the offsets themselves, which site is lowest, or any interface but SiO₂ on Si and on SiC.", "numerical_checks": "In 13 cases at insulators, r²SCAN single points in VASP came within 0.06 eV of our DFT code's for one segregation energy each and any shift, and a finer k-mesh moved those by up to 0.03 eV. A longer search found one lower site for that energy, of N by 0.18 eV, and a form of Se in Si that only a dense sheet can take.", "limits": "This is one ordered interface at 0 K, with one dopant atom in each cell. It has no steps, dislocations, vacancies, clusters or second phases, which can dominate a real sample, and nothing tests whether so much of the dopant would dissolve.", "interface": "Calculated figures here are r²SCAN's, unless another method is named. The slab has 29 Å of Si₀.₇₅Ge₀.₂₅(001), at r²SCAN's lattice constant (a = 5.495 Å), under 17 Å of SiO₂. The Si₀.₇₅Ge₀.₂₅ is an ordered stand-in for the random alloy, in which every atom has one Ge and three Si neighbours. Its planes come in pairs, alternately of pure Si and half Ge, and it ends in one plane of pure Si, so no Ge bonds to O. The oxide is one small network of SiO₄ tetrahedra, of about 2.2 g/cm³ on average, which stands in for the glass but repeats with the cell. The middle of its widest cage is about 3.0 Å from the nearest atom. No bond dangles, and hydrogen closes both outer faces. The cell has four Si atoms that bond both to O and to the semiconductor, with which they are counted. They lie in one plane, and each has two O neighbours. Two O atoms each bridge two of them. It is from 144 networks that were annealed by switching bonds under a model of springs. Of the denser ones, the learned potential PET-MAD picked and annealed four of low energy, and r²SCAN's energies chose among those. A real interface has many local structures, and this is only one. It was relaxed in r²SCAN with its top free, and its outer atoms at both ends are held from then on. Two dozen coolings of 3 ps with PET-MAD, which began at 700 to 1900 K, all returned to it.", "definitions": "The segregation energy is that of the cell with P on the lowest site found at the interface, less that with it on the lowest found in one side's interior, both in place of Ge or Si. It is negative where the dopant prefers the interface, which reaches from about 3.9 Å under the boundary to 2.7 Å over it. The boundary is the height at which Si₀.₇₅Ge₀.₂₅, below, meets SiO₂. The energies in sites count from that lowest site at the interface. Every cell is neutral and has one dopant, so in an interior too the dopants form a sheet. Its carriers can pass to the other side, 1 to 2 nm away, so that reference isn't a bulk crystal's at a set Fermi level. The shift, or potential step, is the rise that the dopant gives to the bands of SiO₂ against those of Si₀.₇₅Ge₀.₂₅, from the electrostatic potential at each side's deep atoms. P was also tried in place of O or as an interstitial, with DFT only where the potential put that near the lowest. Sites that replace different atoms are compared at the chemical potentials that the crystals Si, Ge and SiO₂ set, which is the oxygen-poor limit, with silica or germania in the quartz form.", "warnings": ["Some of these results are doubtful; see the notes after them."], "dopant_density_in_1e14_per_cm2": 1.66, "segregation_energy_eV": {"from the interior of Si₀.₇₅Ge₀.₂₅": {"r2SCAN": -0.06, "HSE06": -0.04}, "from the interior of SiO₂": {"r2SCAN": null, "HSE06": null}}, "potential_step_eV": {"r2SCAN": -0.81, "HSE06": -0.82}, "lowest_site_at_the_interface": {"relaxed_in": "r2SCAN", "place": "the second atomic layer of Si₀.₇₅Ge₀.₂₅", "sort": "in place of Si", "height_over_the_boundary_A": -1.9, "neighbours": "3 Si at 2.29 to 2.30 Å and 1 Ge at 2.48 Å", "replaces_atom": 6}, "partition_energy_eV": {"inside SiO₂ less inside Si₀.₇₅Ge₀.₂₅": {"r2SCAN": null, "HSE06": null}}, "at_a_lower_density_in_r2SCAN": {"dopant_density_in_1e14_per_cm2": 0.83, "segregation_energy_eV": {"from the interior of Si₀.₇₅Ge₀.₂₅": -0.16, "from the interior of SiO₂": null}, "potential_step_eV": -0.58, "neighbours_at_the_interface": "3 Si at 2.30 to 2.31 Å and 1 Ge at 2.44 Å"}, "sites": [{"relaxed_in": "r2SCAN", "place": "the interior of Si₀.₇₅Ge₀.₂₅", "sort": "in place of Ge", "height_over_the_boundary_A": -12.8, "neighbours": "3 Si at 2.36 Å and 1 Ge at 2.45 Å", "replaces_atom": 37, "counts_as_the_interface": false, "energy_eV": {"r2SCAN": 0.06, "HSE06": 0.04}}, {"relaxed_in": "r2SCAN", "place": "the interior of Si₀.₇₅Ge₀.₂₅", "sort": "in place of Si", "height_over_the_boundary_A": -11.4, "neighbours": "3 Si at 2.35 Å and 1 Ge at 2.44 Å", "replaces_atom": 33, "counts_as_the_interface": false, "energy_eV": {"r2SCAN": 0.13}, "raises_the_upper_ends_levels_against_the_lowers_by_eV": {"r2SCAN": -0.16}}, {"relaxed_in": "r2SCAN", "place": "the sixth atomic layer of Si₀.₇₅Ge₀.₂₅", "sort": "in place of Ge", "height_over_the_boundary_A": -7.3, "neighbours": "3 Si at 2.35 to 2.36 Å and 1 Ge at 2.45 Å", "replaces_atom": 23, "counts_as_the_interface": false, "energy_eV": {"r2SCAN": 0.1}, "raises_the_upper_ends_levels_against_the_lowers_by_eV": {"r2SCAN": -0.27}}, {"relaxed_in": "r2SCAN", "place": "the third atomic layer of Si₀.₇₅Ge₀.₂₅", "sort": "in place of Ge", "height_over_the_boundary_A": -3.3, "neighbours": "3 Si at 2.32 to 2.37 Å and 1 Ge at 2.40 Å", "replaces_atom": 9, "counts_as_the_interface": true, "energy_eV": {"r2SCAN": 0.22}, "potential_step_eV": {"r2SCAN": -0.5}}, {"relaxed_in": "r2SCAN", "place": "the second atomic layer of Si₀.₇₅Ge₀.₂₅", "sort": "in place of Si", "height_over_the_boundary_A": -1.9, "neighbours": "3 Si at 2.29 to 2.30 Å and 1 Ge at 2.48 Å", "replaces_atom": 6, "counts_as_the_interface": true, "energy_eV": {"r2SCAN": 0.0, "HSE06": 0.0}, "potential_step_eV": {"r2SCAN": -0.81, "HSE06": -0.82}}, {"relaxed_in": "r2SCAN", "place": "the second atomic layer of Si₀.₇₅Ge₀.₂₅", "sort": "in place of Ge", "height_over_the_boundary_A": -1.8, "neighbours": "3 Si at 2.31 to 2.33 Å and 1 Ge at 2.43 Å", "replaces_atom": 5, "counts_as_the_interface": true, "energy_eV": {"r2SCAN": 0.01, "HSE06": -0.01}, "potential_step_eV": {"r2SCAN": -0.69, "HSE06": -0.7}}, {"relaxed_in": "r2SCAN", "place": "the second atomic layer of Si₀.₇₅Ge₀.₂₅", "sort": "in place of Si", "height_over_the_boundary_A": -1.8, "neighbours": "3 Si at 2.31 to 2.34 Å and 1 Ge at 2.45 Å", "replaces_atom": 8, "counts_as_the_interface": true, "energy_eV": {"r2SCAN": 0.13}, "potential_step_eV": {"r2SCAN": -0.86}}, {"relaxed_in": "r2SCAN", "place": "the second atomic layer of Si₀.₇₅Ge₀.₂₅", "sort": "in place of Ge", "height_over_the_boundary_A": -1.7, "neighbours": "3 Si at 2.31 to 2.36 Å and 1 Ge at 2.51 Å", "replaces_atom": 7, "counts_as_the_interface": true, "energy_eV": {"r2SCAN": 0.17}, "potential_step_eV": {"r2SCAN": -0.68}}, {"relaxed_in": "r2SCAN", "place": "the first atomic layer of Si₀.₇₅Ge₀.₂₅", "sort": "in place of Si", "height_over_the_boundary_A": -0.8, "neighbours": "2 O at 1.57 to 1.61 Å, 1 Si at 2.31 Å and 1 Ge at 2.37 Å", "replaces_atom": 1, "counts_as_the_interface": true, "energy_eV": {"r2SCAN": 2.07}, "potential_step_eV": {"r2SCAN": -1.0}}, {"relaxed_in": "r2SCAN", "place": "the interior of SiO₂", "sort": "in place of Si", "height_over_the_boundary_A": 7.9, "neighbours": "4 O at 1.59 to 1.70 Å", "replaces_atom": 103, "moment_muB": {"r2SCAN": 1.0}, "counts_as_the_interface": false, "energy_eV": {"r2SCAN": 4.53, "HSE06": 4.37}, "raises_the_upper_ends_levels_against_the_lowers_by_eV": {"r2SCAN": 0.11}}, {"relaxed_in": "r2SCAN", "place": "the interior of SiO₂", "sort": "in place of O", "height_over_the_boundary_A": 8.9, "neighbours": "2 Si at 2.22 to 2.23 Å", "replaces_atom": 146, "moved_off_that_site_A": 1.1, "moment_muB": {"r2SCAN": 1.0}, "counts_as_the_interface": false, "energy_eV": {"r2SCAN": 1.03}}, {"relaxed_in": "r2SCAN", "place": "the interior of SiO₂", "sort": "in place of O", "height_over_the_boundary_A": 9.1, "neighbours": "2 Si at 2.21 to 2.23 Å", "replaces_atom": 130, "moved_off_that_site_A": 1.0, "moment_muB": {"r2SCAN": 1.0}, "counts_as_the_interface": false, "energy_eV": {"r2SCAN": 1.04}}], "change_in_an_electrons_potential_energy": {"about": "In r²SCAN, with the dopant on that lowest site: the median over the other atoms in slices of 4 Å, against the deep atoms of Si₀.₇₅Ge₀.₂₅.", "height_over_the_boundary_A": [-29, -27, -22, -18, -14, -10, -6, -2, 2, 6, 10, 14, 17], "eV": [0.01, 0.01, 0.01, -0.01, -0.05, -0.15, -0.36, -0.77, -0.82, -0.81, -0.81, -0.81, -0.81]}, "why_null": ["For r²SCAN's segregation energy from SiO₂, HSE06's segregation energy from SiO₂, r²SCAN's partition energy, HSE06's partition energy and the lower density's energy from SiO₂: such values for the interior of SiO₂ missed measurements by 2.5 eV or more, so the calculated energies in the oxide are given only in sites."], "structures": {"about": "Cartesian positions in Å, both relaxed in r²SCAN. The doped one has the lowest site at the interface, and began from PET-MAD's relaxed structure. Atoms count from 1.", "cell": [[7.7711, 0.0, 0.0], [0.0, 7.7711, 0.0], [0.0, 0.0, 60.6034]], "boundary_z": 36.75, "held_atoms": [81, 82, 83, 84, 85, 86, 87, 88, 89, 90, 91, 92, 93, 94, 95, 96, 97, 98, 105, 108, 119, 120, 121, 122, 143, 144, 148, 149, 162], "clean": ["Si 6.078 1.898 36.127", "Si 5.504 5.897 36.236", "Si 1.533 2.021 36.239", "Si 2.359 5.740 36.272", "Ge 5.836 3.930 34.938", "Si 5.748 7.756 34.843", "Ge 1.997 7.765 35.046", "Si 1.937 3.900 34.893", "Ge 3.876 3.869 33.500", "Si 3.837 0.013 33.499", "Ge 0.017 7.734 33.572", "Si 0.004 3.924 33.527", "Si 3.872 1.922 32.124", "Si 3.852 5.846 32.146", "Si 0.005 1.953 32.203", "Si 7.770 5.821 32.138", "Si 5.842 1.911 30.825", "Si 5.811 5.859 30.816", "Si 1.918 1.970 30.807", "Si 1.929 5.806 30.785", "Ge 5.847 3.883 29.454", "Si 5.804 0.002 29.433", "Ge 1.953 0.007 29.431", "Si 1.906 3.882 29.422", "Ge 3.862 3.880 28.041", "Si 3.898 0.006 28.034", "Ge 7.741 7.770 28.027", "Si 0.003 3.886 28.028", "Si 3.880 1.925 26.657", "Si 3.880 5.846 26.668", "Si 7.759 1.962 26.656", "Si 7.761 5.809 26.655", "Si 5.819 1.923 25.308", "Si 5.818 5.848 25.312", "Si 1.935 1.964 25.314", "Si 1.938 5.807 25.317", "Ge 5.842 3.887 23.938", "Si 5.800 -0.001 23.937", "Ge 1.959 -0.001 23.943", "Si 1.917 3.886 23.939", "Ge 3.857 3.885 22.535", "Si 3.897 0.000 22.536", "Ge 7.744 7.770 22.538", "Si 0.013 3.886 22.538", "Si 3.879 1.923 21.163", "Si 3.879 5.848 21.163", "Si 7.766 1.962 21.165", "Si 7.766 5.809 21.164", "Si 5.823 1.923 19.818", "Si 5.823 5.847 19.818", "Si 1.937 1.962 19.817", "Si 1.937 5.809 19.816", "Ge 5.845 3.885 18.445", "Si 5.805 0.000 18.445", "Ge 1.959 0.000 18.444", "Si 1.919 3.885 18.444", "Ge 3.860 3.885 17.041", "Si 3.902 0.000 17.043", "Ge 7.745 0.000 17.041", "Si 0.016 3.885 17.043", "Si 3.882 1.923 15.669", "Si 3.882 5.848 15.670", "Si 7.768 1.963 15.669", "Si 7.768 5.808 15.669", "Si 5.825 1.925 14.323", "Si 5.825 5.846 14.323", "Si 1.940 1.960 14.323", "Si 1.940 5.811 14.323", "Ge 5.845 3.886 12.947", "Si 5.808 0.000 12.954", "Ge 1.960 0.000 12.947", "Si 1.923 3.885 12.955", "Ge 3.858 3.886 11.545", "Si 3.908 0.000 11.554", "Ge 7.743 0.000 11.545", "Si 0.022 3.886 11.554", "Si 3.885 1.919 10.178", "Si 3.885 5.852 10.178", "Si 7.771 1.967 10.179", "Si 7.771 5.805 10.179", "Si 5.828 1.943 8.837", "Si 5.828 5.828 8.837", "Si 1.943 1.943 8.837", "Si 1.943 5.828 8.837", "Ge 5.828 3.886 7.463", "Si 5.828 0.000 7.463", "Ge 1.943 0.000 7.463", "Si 1.943 3.886 7.463", "H 4.639 3.886 6.500", "H 7.017 3.886 6.500", "H 6.982 0.000 6.528", "H 4.674 0.000 6.528", "H 3.132 0.000 6.500", "H 0.754 0.000 6.500", "H 0.789 3.886 6.528", "H 3.097 3.886 6.528", "Si 1.679 1.050 52.481", "Si 4.828 1.709 52.430", "Si 5.708 2.618 49.634", "Si 2.192 5.309 46.961", "Si 3.246 2.500 47.759", "Si 3.583 0.050 45.852", "Si 0.408 5.369 44.372", "Si 7.330 2.585 43.674", "Si 5.673 6.697 53.103", "Si 6.471 5.452 39.114", "Si 0.848 1.687 49.644", "Si 0.660 5.864 52.518", "Si 1.592 6.128 39.198", "Si 4.865 2.544 41.708", "Si 6.780 0.115 45.520", "Si 2.473 6.893 43.010", "Si 6.314 5.527 50.450", "Si 2.009 1.757 41.981", "Si 6.105 2.251 39.030", "Si 1.358 1.457 39.128", "Si 4.096 5.524 40.944", "Si 0.080 6.860 48.335", "H 1.034 1.482 53.723", "H 5.145 3.003 53.045", "H 1.519 4.835 53.103", "H 4.683 6.057 53.972", "O 3.940 5.775 36.702", "O 4.717 2.308 48.401", "O 1.003 2.541 42.951", "O 2.837 7.581 44.433", "O 5.131 1.861 40.260", "O 1.892 7.709 39.144", "O 7.511 1.467 39.168", "O 3.085 1.431 46.548", "O 4.602 4.114 41.515", "O 1.657 0.186 42.106", "O 6.360 3.845 39.051", "O 3.552 1.943 42.427", "O 3.183 6.577 46.803", "O 2.723 5.399 40.089", "O 7.180 4.125 44.143", "O 6.387 6.038 37.602", "O 1.572 5.553 37.682", "O 1.473 5.628 43.175", "O 5.177 0.104 45.642", "O 5.400 1.847 37.623", "O 7.171 6.200 53.504", "O 1.528 7.214 52.289", "O 1.319 5.033 45.647", "O 7.261 1.541 44.912", "O 7.687 1.903 36.373", "O 5.601 0.539 53.247", "O 3.244 1.429 52.516", "O 1.869 2.241 40.446", "O 3.824 6.472 42.227", "O 2.107 2.334 48.888", "O 0.114 5.846 39.786", "O 5.560 4.151 50.108", "O 0.990 1.846 51.244", "O 6.501 6.344 49.065", "O 0.839 0.116 49.308", "O 1.996 2.160 37.808", "O 0.016 5.309 51.121", "O 6.138 2.252 42.645", "O 7.269 6.691 44.551", "O 5.406 6.317 51.535", "O 7.231 2.360 49.160", "O 7.463 7.628 46.965", "O 3.104 4.016 47.231", "O 1.102 5.622 48.117", "O 5.280 6.094 40.001", "O 5.322 1.673 50.885"], "doped": ["Si 6.075 1.878 36.092", "Si 5.497 5.876 36.200", "Si 1.521 1.996 36.222", "Si 2.360 5.717 36.261", "Ge 5.851 3.915 34.900", "P 5.712 7.740 34.870", "Ge 2.030 7.748 35.077", "Si 1.928 3.878 34.900", "Ge 3.866 3.845 33.500", "Si 3.846 -0.001 33.537", "Ge 0.050 7.708 33.573", "Si 0.023 3.907 33.524", "Si 3.903 1.891 32.138", "Si 3.881 5.839 32.168", "Si 0.005 1.948 32.209", "Si 7.766 5.784 32.136", "Si 5.856 1.891 30.831", "Si 5.820 5.839 30.820", "Si 1.934 1.933 30.842", "Si 1.944 5.805 30.821", "Ge 5.856 3.863 29.466", "Si 5.812 -0.017 29.446", "Ge 1.967 -0.011 29.447", "Si 1.924 3.865 29.468", "Ge 3.866 3.861 28.053", "Si 3.910 -0.012 28.046", "Ge 7.752 7.752 28.040", "Si 0.026 3.869 28.060", "Si 3.890 1.907 26.670", "Si 3.891 5.829 26.680", "Si 7.775 1.950 26.676", "Si 7.777 5.786 26.675", "Si 5.834 1.909 25.328", "Si 5.832 5.831 25.332", "Si 1.946 1.948 25.329", "Si 1.949 5.791 25.332", "Ge 5.853 3.871 23.954", "Si 5.813 -0.016 23.955", "Ge 1.967 -0.016 23.957", "Si 1.927 3.871 23.954", "Ge 3.866 3.873 22.548", "Si 3.910 -0.013 22.552", "Ge 7.752 7.757 22.548", "Si 0.024 3.873 22.550", "Si 3.888 1.910 21.176", "Si 3.888 5.836 21.176", "Si 7.774 1.950 21.176", "Si 7.774 5.796 21.175", "Si 5.831 1.913 19.829", "Si 5.831 5.837 19.829", "Si 1.946 1.952 19.829", "Si 1.946 5.799 19.828", "Ge 5.851 3.876 18.453", "Si 5.811 -0.010 18.454", "Ge 1.966 -0.010 18.453", "Si 1.926 3.876 18.453", "Ge 3.865 3.878 17.048", "Si 3.908 -0.007 17.050", "Ge 7.751 -0.007 17.048", "Si 0.022 3.878 17.050", "Si 3.887 1.916 15.674", "Si 3.887 5.842 15.675", "Si 7.773 1.956 15.675", "Si 7.773 5.801 15.675", "Si 5.830 1.920 14.327", "Si 5.830 5.841 14.327", "Si 1.944 1.955 14.327", "Si 1.944 5.806 14.327", "Ge 5.848 3.881 12.949", "Si 5.811 -0.005 12.956", "Ge 1.963 -0.005 12.949", "Si 1.925 3.881 12.956", "Ge 3.860 3.883 11.545", "Si 3.910 -0.003 11.554", "Ge 7.745 -0.003 11.545", "Si 0.025 3.883 11.554", "Si 3.886 1.917 10.177", "Si 3.886 5.850 10.177", "Si 7.771 1.964 10.176", "Si 7.771 5.802 10.176", "Si 5.828 1.943 8.832", "Si 5.828 5.828 8.832", "Si 1.943 1.943 8.832", "Si 1.943 5.828 8.832", "Ge 5.828 3.886 7.459", "Si 5.828 0.000 7.459", "Ge 1.943 0.000 7.459", "Si 1.943 3.886 7.459", "H 4.639 3.886 6.496", "H 7.017 3.886 6.496", "H 6.982 0.000 6.524", "H 4.674 0.000 6.524", "H 3.132 0.000 6.496", "H 0.754 0.000 6.496", "H 0.789 3.886 6.524", "H 3.097 3.886 6.524", "Si 1.679 1.050 52.481", "Si 4.828 1.709 52.430", "Si 5.708 2.622 49.631", "Si 2.183 5.307 46.945", "Si 3.244 2.502 47.755", "Si 3.581 0.050 45.844", "Si 0.407 5.375 44.353", "Si 7.315 2.597 43.648", "Si 5.673 6.697 53.103", "Si 6.429 5.468 39.046", "Si 0.849 1.687 49.641", "Si 0.660 5.864 52.518", "Si 1.557 6.120 39.187", "Si 4.853 2.570 41.677", "Si 6.777 0.124 45.506", "Si 2.476 6.905 42.996", "Si 6.316 5.533 50.446", "Si 2.000 1.771 41.966", "Si 6.053 2.264 38.976", "Si 1.315 1.468 39.118", "Si 4.082 5.547 40.916", "Si 0.076 6.868 48.323", "H 1.034 1.482 53.723", "H 5.145 3.003 53.045", "H 1.519 4.835 53.103", "H 4.683 6.057 53.972", "O 3.952 5.767 36.686", "O 4.717 2.314 48.397", "O 0.994 2.552 42.939", "O 2.840 7.590 44.420", "O 5.086 1.895 40.217", "O 1.814 7.708 39.141", "O 7.471 1.519 39.166", "O 3.083 1.429 46.546", "O 4.612 4.145 41.486", "O 1.656 0.199 42.099", "O 6.257 3.867 38.914", "O 3.542 1.977 42.406", "O 3.175 6.574 46.787", "O 2.688 5.416 40.099", "O 7.169 4.139 44.115", "O 6.389 6.109 37.546", "O 1.583 5.538 37.679", "O 1.479 5.638 43.161", "O 5.174 0.099 45.637", "O 5.379 1.779 37.573", "O 7.171 6.200 53.504", "O 1.528 7.214 52.289", "O 1.312 5.027 45.630", "O 7.237 1.553 44.888", "O 7.670 1.779 36.336", "O 5.601 0.539 53.247", "O 3.244 1.429 52.516", "O 1.849 2.246 40.431", "O 3.829 6.496 42.205", "O 2.110 2.337 48.889", "O 0.073 5.799 39.748", "O 5.564 4.156 50.101", "O 0.989 1.842 51.242", "O 6.500 6.355 49.062", "O 0.842 0.118 49.296", "O 1.952 2.166 37.800", "O 0.016 5.313 51.118", "O 6.134 2.267 42.603", "O 7.275 6.702 44.537", "O 5.406 6.317 51.535", "O 7.231 2.360 49.158", "O 7.461 7.641 46.953", "O 3.095 4.015 47.222", "O 1.090 5.624 48.099", "O 5.241 6.113 39.937", "O 5.321 1.678 50.883"]}, "notes_on_the_results": {"warnings": ["In r²SCAN a site in the second atomic layer of Si₀.₇₅Ge₀.₂₅ is only 0.01 eV over the interface's lowest and gives a shift of −0.69 eV, so the shift hangs on which is taken.", "The doped cell has a partly filled band. So its step includes the band bending in Si₀.₇₅Ge₀.₂₅ by any carriers that balance the dopant's charge, and isn't a change in the band offset."]}, "run_times": ["r²SCAN relaxation in our DFT code, 37 runs (168 to 336 atoms): 110 to 2,033 s each on 16 vCPUs (AMD EPYC).", "search of the dopant's sites with the learned potential PET-MAD (168 atoms): 905 s on 16 vCPUs (AMD EPYC).", "r²SCAN single point in our DFT code, 31 runs (2 to 336 atoms): 8 to 534 s each on 16 vCPUs (AMD EPYC).", "r²SCAN single point in our DFT code, 4 runs (168 to 336 atoms): 238 to 804 s each on 32 vCPUs (AMD EPYC).", "HSE06 single point in our DFT code, 5 runs (168 atoms): 162 to 175 s each on 32 vCPUs (AMD EPYC).", "HSE06 single point in our DFT code, 4 runs (168 atoms): 479 to 1,031 s each on 60 vCPUs (Intel Xeon).", "HSE06 single point in our DFT code, 3 runs (2 to 168 atoms): 9 to 164 s each on 16 vCPUs (AMD EPYC).", "r²SCAN relaxation in our DFT code (336 atoms): 700 s on 32 vCPUs (AMD EPYC).", "r²SCAN band edges of a bulk crystal in our DFT code, 2 runs (8 atoms): 6 to 10 s each on 16 vCPUs (AMD EPYC).", "HSE06 band edges of a bulk crystal in our DFT code (8 atoms): 12 s on 16 vCPUs (AMD EPYC)."]}